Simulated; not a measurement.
{"material": "amorphous SiO₂/largely crystalline HfO₂ with an oxide layer of 75% Dy and 25% Al", "family": "dipole layers between amorphous silica and largely crystalline hafnia", "design": {"dopant": "Dy", "codopant": "Al", "share": 25}, "added_cations_1e14_per_cm2": {"Al": 1.81, "Dy": 5.44}, "method": "Learned potentials made this structure. NEP89 quenched the two films, and PET-MAD relaxed them, and then, with every mass set to 25 u, melted the middle of the stack at 5000 K, held it at 3200 K for 4.5 ps, cooled it to 1400 K in 9 ps and then to 100 K, and relaxed it. r²SCAN in our DFT code at 500 eV (PAW, Γ point, dipole correction) then relaxed it for up to 12 steps, towards 0.12 eV/Å. Atoms tagged 0 stayed where the potentials put them, and those tagged 2 moved as one body. The undoped stacks' and crystalline oxides' values were calculated beforehand in our DFT code, with the same PAW files. A threshold shift is the vacuum step of a blank, which is the same stack with a layer of HfO₂, less this stack's. The learned potential is poor for open 4f shells, so it melted Y in place of Dy, and only the DFT relaxation tells the two apart. There Dy is trivalent, with its 4f electrons held in the core, so their levels are left out of the gap.", "check_against_measurements": "This method missed its check: for six elements, differences between mean shifts were 0.32 V off, where 0.25 was allowed and predicting no change gives 0.44. That supports a large change's direction, and not its size. The other quantities are unchecked. Measured with Al alone, in other stacks: +40 mV for each 10¹⁴/cm² (Suarez-Segovia et al., IEEE Electron Device Letters), and +0.12 V for 0.56 nm of its oxide (Zheng et al., IEEE Transactions on Electron Devices, 2022). Measured with Dy alone, in other stacks: about −0.25 V from a 1 nm cap, of which an unknown share reached the interface (Van Elshocht et al., Journal of Vacuum Science and Technology B 27, 209, 2009).", "limits": "There is no silicon channel, gate metal or fixed charge, and the layer was put at the interface by hand. The potentials have no explicit long-range electrostatics. PET-MAD's energies favour large dipoles more than r²SCAN's do, so it probably exaggerates differences between layers. The slab's free faces can set its gap. The melt's height is fixed by an assumed volume for each oxide, which the added thickness mostly repeats.", "note": "This is one small glass. Its step scatters from glass to glass by 0.6 to 1.2 V, depending on the layer, so only the mean of many is a prediction. A state's shares are as our DFT code divides it among the atoms, and another division would give other shares.", "caution": "Some of these results are doubtful; see the notes after them.", "zero_of_the_shifts": "The blank only adds HfO₂ to HfO₂, which should shift nothing, yet its vacuum step lies 0.26 ± 0.05 V from that of the stack with no layer, for an unknown cause. So the zero of these shifts is unsure by about that much, and those from the blank were mostly more negative than the measured ones.", "threshold_shift_of_all_cells_V": {"mean": -0.287, "standard_error": 0.082, "cells": 128, "mean_from_the_stack_with_no_layer": -0.023}, "r2SCAN": {"vacuum_step_hafnia_less_silica_eV": -1.018, "slab_gap_eV": 4.432, "highest_filled_state_shares": {"O": 0.94, "Si": 0.01, "Hf": 0.0, "Dy": 0.03, "Al": 0.01}, "lowest_empty_state_shares": {"O": 0.4, "Si": 0.0, "Hf": 0.59, "Dy": 0.01, "Al": 0.0}, "threshold_shift_V": -1.368, "largest_force_left_eV_per_angstrom": 0.184, "dopants": {"Al": {"effective_coordination_number": 3.94, "oxygen_bond_angstrom": 1.765, "share_of_its_oxygens_on_Si": 0.5, "share_of_its_oxygens_on_Hf": 0.25}, "Dy": {"effective_coordination_number": 5.41, "oxygen_bond_angstrom": 2.263, "share_of_its_oxygens_on_Si": 0.52, "share_of_its_oxygens_on_Hf": 0.48}}, "Si_O_Si_bridges": 40, "oxygens_on_one_Si": 17, "O_O_bonds": 0}, "structure_from_the_learned_potentials": {"cell_angstrom": [10.5, 10.5, 29.0], "elements": "O Si Si Si O O O Si O O O Si Si O Si O Si Si Si O Si O O Si O O O Si Si O O O O O Si O O Si O O Si O O O O Si O O Si O O O O Si O Si O O O Si Si O O Si O O O O O O O O Hf O O Hf O O O O Hf O O Hf Hf O Hf O O O Hf O Hf O O O O O Hf O Hf O O O Hf O O Hf O O Hf Hf O O Hf O O O O Hf Hf O O O O Hf O Hf O O Hf O O O Hf O O O Hf O Hf O O Hf O O Dy O Dy Dy O Al O O O Dy Dy O Al O O Dy O O", "tags": "11100011111001000110111001011001110001011000001100101011000001110010000121212211121221122211111221212111221211112122221122111122221211222222112111111111111111111111", "positions_angstrom": [[1.737, 0.222, 18.016], [3.307, 3.687, 11.437], [6.71, 6.993, 9.231], [1.159, 3.825, 6.003], [6.919, 7.622, 6.019], [6.469, 1.469, 6.24], [9.963, 4.333, 9.966], [8.422, 4.312, 10.563], [8.656, 4.54, 14.79], [7.254, 0.029, 10.911], [6.396, 8.931, 12.874], [8.874, 3.632, 6.329], [10.361, 4.846, 8.504], [2.526, 7.212, 14.3], [3.841, 4.795, 5.807], [1.033, 4.197, 7.59], [7.846, 0.888, 6.918], [8.132, 1.081, 10.037], [3.337, 9.497, 10.193], [4.77, 3.497, 5.408], [4.86, 2.23, 13.886], [9.829, 0.757, 10.27], [2.213, 10.448, 13.758], [8.081, 8.376, 6.903], [1.217, 0.791, 8.24], [7.496, 5.588, 9.887], [1.856, 8.238, 7.421], [6.142, 9.337, 11.344], [0.528, 10.464, 9.417], [8.982, 2.022, 6.622], [10.392, 9.069, 8.873], [5.94, 3.322, 14.4], [2.95, 5.163, 11.922], [3.268, 4.993, 15.102], [2.26, 1.358, 7.137], [3.602, 4.779, 7.406], [3.718, 9.927, 8.63], [9.644, 4.415, 13.533], [2.317, 4.683, 5.215], [7.943, 2.708, 10.339], [10.172, 1.798, 14.99], [7.567, 8.204, 8.462], [1.594, 2.268, 5.988], [10.159, 4.002, 5.377], [4.715, 6.122, 5.485], [6.066, 3.047, 6.291], [10.312, 2.84, 13.678], [6.186, 7.911, 10.474], [0.318, 7.854, 7.896], [0.245, 6.421, 8.67], [1.803, 10.339, 10.494], [8.157, 9.908, 6.362], [9.289, 0.446, 17.601], [4.162, 3.597, 8.349], [8.736, 4.516, 12.155], [0.876, 9.555, 14.212], [7.372, 3.883, 5.767], [3.384, 2.216, 7.95], [7.768, 0.681, 8.503], [3.17, 9.232, 7.254], [5.41, 7.195, 6.495], [4.058, 3.802, 9.941], [4.251, 2.823, 12.496], [7.878, 0.638, 16.577], [5.585, 6.609, 8.01], [2.811, 0.039, 6.361], [4.634, 9.972, 11.049], [9.612, 7.793, 6.776], [8.996, 4.578, 7.651], [4.389, 8.449, 6.563], [5.712, 3.369, 7.863], [1.158, 9.206, 15.775], [4.139, 0.067, 23.357], [9.693, 6.917, 17.979], [5.612, 0.068, 21.972], [3.002, 0.066, 19.63], [2.847, 8.824, 23.729], [8.132, 7.066, 21.777], [9.47, 8.92, 19.622], [6.928, 8.903, 20.124], [7.17, 3.702, 15.83], [8.135, 3.567, 21.778], [1.765, 3.468, 18.285], [4.139, 3.567, 23.359], [6.723, 5.32, 22.263], [6.999, 10.438, 18.074], [0.456, 5.35, 18.29], [5.606, 7.068, 21.969], [0.04, 1.817, 23.78], [0.04, 8.818, 23.782], [5.651, 1.826, 18.437], [4.26, 8.81, 19.801], [8.414, 3.623, 19.655], [6.939, 1.826, 20.031], [4.428, 3.459, 17.942], [2.886, 0.068, 21.771], [5.287, 8.816, 23.785], [1.761, 8.844, 20.051], [9.391, 3.567, 23.36], [6.993, 5.307, 20.092], [1.473, 5.322, 22.258], [1.668, 1.756, 20.112], [9.52, 5.321, 19.915], [1.802, 7.004, 18.086], [1.476, 1.819, 22.256], [0.355, 7.071, 21.967], [9.753, 3.572, 18.086], [6.726, 1.817, 22.265], [6.592, 1.757, 16.589], [9.496, 1.754, 19.86], [5.688, 8.808, 18.434], [8.455, 7.079, 19.623], [5.611, 3.568, 21.972], [0.976, 5.09, 16.317], [1.476, 8.82, 22.255], [0.36, 0.069, 21.966], [0.038, 5.319, 23.782], [5.285, 5.319, 23.785], [6.039, 5.343, 16.294], [3.153, 3.579, 19.721], [9.389, 7.068, 23.359], [8.137, 0.061, 21.779], [1.742, 5.328, 20.084], [8.692, 1.909, 15.627], [4.202, 1.797, 19.907], [8.343, 0.052, 19.666], [2.884, 3.57, 21.775], [9.394, 0.065, 23.358], [8.098, 5.32, 23.733], [8.1, 1.82, 23.734], [0.392, 1.861, 18.364], [2.844, 5.324, 23.728], [6.944, 7.154, 18.268], [4.259, 5.352, 19.721], [6.725, 8.818, 22.262], [2.88, 7.077, 21.773], [0.359, 3.57, 21.967], [2.848, 1.821, 23.728], [4.136, 7.07, 23.358], [5.288, 1.817, 23.785], [3.049, 7.084, 19.607], [0.826, 2.006, 16.106], [8.098, 8.817, 23.735], [5.796, 5.415, 18.358], [3.706, 1.963, 15.072], [1.987, 2.749, 11.311], [3.229, 10.389, 15.787], [4.428, 0.112, 17.938], [4.472, 6.772, 15.478], [0.474, 8.753, 17.938], [7.564, 9.984, 15.501], [1.655, 5.772, 14.861], [7.042, 3.71, 18.094], [0.433, 5.426, 13.547], [2.88, 8.027, 10.55], [1.886, 7.009, 12.191], [1.087, 1.192, 12.243], [0.467, 8.602, 13.016], [6.195, 9.802, 14.389], [5.518, 0.779, 13.782], [10.292, 0.382, 14.165], [2.695, 3.428, 16.311], [4.478, 7.141, 17.776], [4.926, 8.993, 15.432]]}, "structure_after_r2SCAN": {"cell_angstrom": [10.5, 10.5, 29.0], "elements": "O Si Si Si O O O Si O O O Si Si O Si O Si Si Si O Si O O Si O O O Si Si O O O O O Si O O Si O O Si O O O O Si O O Si O O O O Si O Si O O O Si Si O O Si O O O O O O O O Hf O O Hf O O O O Hf O O Hf Hf O Hf O O O Hf O Hf O O O O O Hf O Hf O O O Hf O O Hf O O Hf Hf O O Hf O O O O Hf Hf O O O O Hf O Hf O O Hf O O O Hf O O O Hf O Hf O O Hf O O Dy O Dy Dy O Al O O O Dy Dy O Al O O Dy O O", "tags": "11100011111001000110111001011001110001011000001100101011000001110010000121212211121221122211111221212111221211112122221122111122221211222222112111111111111111111111", "positions_angstrom": [[1.277, 0.41, 17.411], [2.962, 3.877, 11.111], [6.669, 7.017, 9.194], [1.159, 3.825, 6.003], [6.919, 7.622, 6.019], [6.469, 1.469, 6.24], [9.832, 4.399, 9.954], [8.252, 4.341, 10.414], [8.337, 4.775, 14.512], [7.186, 0.026, 10.907], [6.067, 8.86, 12.799], [8.874, 3.632, 6.329], [10.361, 4.846, 8.504], [2.165, 7.5, 13.827], [3.841, 4.795, 5.807], [1.033, 4.197, 7.59], [7.846, 0.888, 6.918], [8.089, 1.079, 10.034], [3.254, 9.567, 10.159], [4.77, 3.497, 5.408], [4.391, 2.261, 13.573], [9.786, 0.806, 10.218], [1.914, 10.551, 13.375], [8.081, 8.376, 6.903], [1.217, 0.791, 8.24], [7.377, 5.6, 9.736], [1.856, 8.238, 7.421], [6.022, 9.35, 11.268], [0.487, 10.488, 9.41], [8.982, 2.022, 6.622], [10.392, 9.069, 8.873], [5.473, 3.44, 13.806], [2.689, 5.326, 11.683], [2.856, 5.276, 14.68], [2.26, 1.358, 7.137], [3.602, 4.779, 7.406], [3.718, 9.927, 8.63], [9.34, 4.677, 13.27], [2.317, 4.683, 5.215], [7.853, 2.709, 10.27], [9.794, 1.988, 14.456], [7.567, 8.204, 8.462], [1.594, 2.268, 5.988], [10.159, 4.002, 5.377], [4.715, 6.122, 5.485], [6.066, 3.047, 6.291], [10.096, 3.154, 13.302], [6.104, 7.939, 10.409], [0.318, 7.854, 7.896], [0.245, 6.421, 8.67], [1.781, 10.449, 10.475], [8.157, 9.908, 6.362], [8.838, 0.674, 17.072], [4.162, 3.597, 8.349], [8.357, 4.69, 11.977], [0.469, 9.753, 13.65], [7.372, 3.883, 5.767], [3.384, 2.216, 7.95], [7.768, 0.681, 8.503], [3.17, 9.232, 7.254], [5.41, 7.195, 6.495], [4.11, 3.885, 9.924], [3.357, 2.702, 12.321], [7.469, 0.858, 16.044], [5.585, 6.609, 8.01], [2.811, 0.039, 6.361], [4.548, 10.037, 10.998], [9.612, 7.793, 6.776], [8.996, 4.578, 7.651], [4.389, 8.449, 6.563], [5.712, 3.369, 7.863], [0.569, 9.398, 15.23], [3.532, 0.308, 22.722], [9.136, 7.149, 17.382], [5.004, 0.309, 21.337], [2.493, 0.291, 19.041], [2.24, 9.065, 23.094], [7.525, 7.307, 21.142], [8.901, 9.139, 19.044], [6.343, 9.133, 19.47], [6.717, 3.902, 15.275], [7.528, 3.808, 21.144], [1.261, 3.687, 17.712], [3.532, 3.808, 22.724], [6.116, 5.561, 21.628], [6.516, 10.647, 17.442], [-0.105, 5.593, 17.709], [5.0, 7.309, 21.334], [-0.567, 2.058, 23.145], [-0.567, 9.059, 23.147], [5.113, 2.066, 17.822], [3.693, 9.009, 19.056], [7.876, 3.851, 19.045], [6.367, 2.059, 19.408], [3.942, 3.743, 17.356], [2.279, 0.309, 21.136], [4.68, 9.057, 23.15], [1.192, 9.081, 19.432], [8.784, 3.808, 22.725], [6.404, 5.547, 19.456], [0.866, 5.563, 21.623], [1.1, 1.952, 19.502], [8.937, 5.56, 19.308], [1.248, 7.258, 17.454], [0.87, 2.06, 21.621], [-0.252, 7.312, 21.332], [9.253, 3.788, 17.5], [6.12, 2.058, 21.63], [6.182, 1.97, 16.005], [8.926, 1.996, 19.277], [5.135, 9.012, 17.659], [7.86, 7.322, 18.998], [5.004, 3.809, 21.337], [0.501, 5.287, 15.779], [0.868, 9.061, 21.62], [-0.247, 0.31, 21.331], [-0.569, 5.56, 23.147], [4.678, 5.56, 23.15], [5.597, 5.528, 15.653], [2.637, 3.846, 19.129], [8.782, 7.309, 22.724], [7.53, 0.302, 21.144], [1.165, 5.576, 19.459], [8.297, 2.086, 15.042], [3.652, 2.066, 19.302], [7.778, 0.264, 19.076], [2.277, 3.811, 21.14], [8.787, 0.306, 22.723], [7.491, 5.561, 23.098], [7.493, 2.061, 23.099], [-0.124, 2.091, 17.813], [2.237, 5.565, 23.094], [6.406, 7.379, 17.592], [3.702, 5.608, 19.127], [6.118, 9.059, 21.627], [2.273, 7.318, 21.138], [-0.248, 3.811, 21.332], [2.241, 2.062, 23.093], [3.529, 7.31, 22.722], [4.681, 2.058, 23.15], [2.487, 7.319, 18.974], [0.418, 2.144, 15.602], [7.491, 9.058, 23.1], [5.235, 5.632, 17.727], [3.346, 2.037, 14.839], [1.656, 3.111, 10.567], [2.662, 10.513, 15.468], [3.932, 0.398, 17.4], [4.161, 6.989, 14.823], [-0.102, 8.989, 17.38], [7.283, 10.16, 15.006], [1.283, 6.097, 14.471], [6.547, 3.947, 17.462], [0.065, 5.742, 13.159], [2.773, 8.088, 10.382], [1.447, 7.143, 11.767], [1.175, 1.632, 11.964], [0.083, 8.777, 12.472], [5.801, 9.952, 14.136], [5.084, 0.841, 13.387], [10.004, 0.668, 13.507], [2.223, 3.65, 15.783], [3.943, 7.268, 17.106], [4.628, 9.219, 15.335]]}, "notes_on_the_results": {"known_limit": "Where our DFT code holds a lanthanide's 4f shell in the core, it uses pslibrary's PAW files with an added f projector. That projector was set by agreement with VASP, so a repeat in VASP isn't wholly independent. "}, "run_times": ["melt and quench of 2 cells with the learned potential PET-MAD, 64 runs (164 atoms): 2,226 to 5,604 s each on 4 vCPUs (AMD EPYC, Intel Xeon).", "r²SCAN relaxation in our DFT code, 128 runs (164 atoms): 126 to 999 s each on 16 vCPUs (AMD EPYC, Intel Xeon).", "HSE06 single point in our DFT code, 4 runs (164 atoms): 630 to 1,630 s each on 16 vCPUs (AMD EPYC, Intel Xeon)."]}